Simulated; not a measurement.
{"formula": "Pt3In2Sb", "space_group": "Cmcm", "property": "orbital make-up of the electronic states", "method": {"name": "r²SCAN, with Löwdin's projections of the states", "program": "our DFT code", "known_error": "In our tests on 61 crystals, our DFT code and VASP agreed within 0.05 eV on a centre and 1 point on a share nine times in ten, but another choice of orbitals often changes a share by 10 to 60% of itself, and typically moves a centre by 0.1 eV, or by 0.3 for an early metal's d and 0.7 for a metal's p."}, "notes": ["Our DFT code projects the states on free atoms' orbitals, made orthogonal by Löwdin's method, and our own script averages over energy, so counts and shares are approximate.", "A shell's centre is the mean energy of the middle 80% of its filled states, over all its element's atoms, and its marks are the means around their 10% and 90% points. Its count includes its share of the bonds, so a formally empty shell has one too.", "Energies are from the Fermi level, and states are counted down to −12 eV, or −17 for In 5s, In 5p, Sb 5s and Sb 5p. A shell may have gaps between its marks, so its centre is a mean and needn't be a level. Weight in a distant band can pull a mark far out, and the centre too.", "Densities of states are of both spins, and are converged to about 5%, except beside narrow peaks and in dips. Those at the Fermi level are averaged over about 0.1 eV, so beside a steep edge they take in its tail.", "The rest of the states lies in shells that aren't named, such as most elements' outer s, or in no orbital, as between the atoms. Most metals' empty p shells aren't projected on, so their neighbours' counts and shares take in part of that weight.", "These states are calculated without spin–orbit coupling, which would split In 5p, Pt 5d and Sb 5p."], "structure": {"cell": {"a": 12.4, "b": 7.145, "c": 5.513}, "sites": [["Pt", "4a", 0, 0, 0], ["Pt", "8e", 0.3405, 0, 0], ["In", "8g", 0.1721, 0.1632, 0.25], ["Sb", "4c", 0, 0.6773, 0.25]], "relaxed_in": "r²SCAN", "starting_structure": "a calculated one from the Alexandria database"}, "values": {"filled_shells": {"Pt 5d": {"electrons_per_atom": 9.0, "centre_eV": -3.57, "lower_mark_eV": -5.6, "upper_mark_eV": -1.9}, "In 5s": {"electrons_per_atom": 1.2, "centre_eV": -5.82, "lower_mark_eV": -8.2, "upper_mark_eV": -1.5}, "In 5p": {"electrons_per_atom": 1.9, "centre_eV": -3.76, "lower_mark_eV": -7.9, "upper_mark_eV": -0.6}, "Sb 5s": {"electrons_per_atom": 1.6, "centre_eV": -9.98, "lower_mark_eV": -11.6, "upper_mark_eV": -2.9}, "Sb 5p": {"electrons_per_atom": 3.1, "centre_eV": -4.28, "lower_mark_eV": -7.0, "upper_mark_eV": -0.8}}, "states_at_the_fermi_level_per_eV_per_atom": 0.37, "mean_states_per_eV_per_atom_in_ranges_from_the_fermi_level": {"−1.5 to 0 eV": 0.35, "−0.3 to 0 eV": 0.33, "0 to 0.3 eV": 0.37, "0 to 1.5 eV": 0.36}, "shares_at_the_fermi_level_percent": {"In 5p": 33, "Pt 5d": 30, "Sb 5p": 19, "In 5s": 7, "Sb 5s": 3, "the rest": 8}, "states_at_the_fermi_level_per_eV_per_atom_of_its_element": {"Pt 5d": 0.23, "In 5s": 0.074, "In 5p": 0.37, "Sb 5s": 0.065, "Sb 5p": 0.42}}, "ground_state": {"method": "r²SCAN", "program": "our DFT code", "energy_above_hull_meV_per_atom": 0, "magnetic_order": "none"}, "notes_on_the_results": {"notes": ["Within 1.5 eV of the Fermi level the density of states, per eV and atom and averaged over about 0.1 eV, is highest (0.47) at +1.20 eV. Within 1.5 eV of the Fermi level it is lowest (0.28) at the upper end of that range."]}, "run_times": {"this_property": ["Our DFT code, r²SCAN single point with density of states (12 atoms, 252 k-points, 1,452-point k-mesh for the density of states): 41 s on 16 vCPUs (AMD EPYC)."]}}